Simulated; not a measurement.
{"formula": "Cd2Fe2O7", "space_group": "Fd-3m", "property": "refractive index and optical absorption", "method": {"name": "r²SCAN+U by independent particles, moved to HSE06's gap, without excitons, local fields, phonons or spin–orbit coupling", "program": "dft", "known_error": "We have no test on magnets, and in our tests on 54 other crystals with direct gaps over 1.2 eV, it missed the refractive index measured below the gap by 3% on average."}, "notes": ["HSE06 can hold up moments and open a false gap in a compound that is really a metal, as many with one d electron or a mixed valence are.", "The onsets share the error of HSE06's gap. In our tests on 44 magnetic insulators of 3d metals, HSE06 missed the measured gap, mostly an edge of absorption, by 0.7 eV on average, and was usually too wide.", "The remaining notes are on the crystal's structure and ground state.", "In our tests on oxides, the gap in r²SCAN with a U missed measured ones by 0.5 eV on average, and was about as often too wide as too narrow.", "r²SCAN+U can choose the wrong magnetic order, or give one to a crystal that really has none."], "caution": "Some of these results are doubtful; see the notes after them.", "structure": {"origin_choice": 2, "cell": {"a": 9.84}, "sites": [["Cd", "16c", 0, 0, 0], ["Fe", "16d", 0.5, 0.5, 0.5], ["O", "8a", 0.125, 0.125, 0.125], ["O", "48f", 0.4315, 0.125, 0.125]], "relaxed_in": "r²SCAN+U (U = 2.5 eV on Fe)", "starting_structure": "a guess, made by putting other elements into another crystal's structure, and relaxing or resizing it with learned potentials"}, "values": {"refractive_index_at_long_wavelengths": 3.88, "electronic_permittivity": 15.1, "refractive_index_at_589_nm": 5.06, "abbe_number": null, "onset_of_direct_absorption_at_1_per_μm_eV": 0.87, "onset_above_band_gap_eV": 0.0, "onset_of_direct_absorption_at_10_per_μm_eV": 0.94, "direct_absorption_at_589_nm_per_μm": 23, "efficiency_of_an_ideal_solar_cell_0.5_μm_thick_by_direct_absorption_percent": 28.0}, "ground_state": {"method": "r²SCAN+U", "program": "dft", "energy_above_hull_meV_per_atom": 126, "magnetic_order": "ferromagnetic"}, "notes_on_the_results": {"notes": ["Every transition is moved up by 0.67 eV, which makes the least direct gap 0.87 eV, as in HSE06. That is also its band gap.", "The transition across r²SCAN+U's least direct gap, at L, is weak: its Kane energy 2|p|²/m is 0.03 eV, as a mean over polarisations. Several states lie at each end, and the Kane energy is summed over those at one end. The first transition at that point whose mean Kane energy is 1 eV or more lies 1.42 eV higher. But absorption is strong just above that gap, so the transition across the least direct gap doesn't describe the edge.", "Up to 8 eV, the mean ε₂, smoothed by 0.1 eV, has peaks of 11 at 1.0 eV, 7.5 at 1.6 eV, 24 at 2.5 eV and 2.9 at 7.6 eV.", "Light of 589 nm lies above the direct gap, so the index there is the real part of a complex one, which we haven't tested and which can change fast with the wavelength. The index rises by 0.0438 from 656 to 486 nm, for an Abbe number of 93.0, which doesn't count, since the crystal absorbs at or near those wavelengths.", "Sunlight (AM1.5G) offers 52.1 mA/cm² above the band gap of 0.87 eV, of which a film 500 nm thick on a mirror, with no reflection at its front, absorbs 52.1. With only the radiative loss of a perfect absorber with that gap, a film's efficiency would be 28.0%. That is as uncertain as the absorption near the edge.", "The shift exceeds the gap that it corrects, so the strength of the absorption near the edge is uncertain. Where that absorption is strong, the index is uncertain too, even at long wavelengths. In a magnet one shift for all transitions is crude, and those within an ion's own shell, which colour many such crystals, are missing."]}, "run_times": {"this_property": ["HSE06 single point with band energies, 3 runs (22 atoms, 3×3×3 k-mesh, spin-polarised): from 60 s (bands at 3 k-points) to 77 s (bands at 5 k-points) on 16 vCPUs (Intel Xeon), summing to 3.3 min.", "PBEsol+U single point, 6 runs (22 atoms, 16 k-points, spin-polarised): 9 to 28 s each on 4 vCPUs (Intel Xeon), summing to 2.0 min.", "PBEsol+U search for the lowest filling of the orbitals (22 atoms, 16 k-points, spin-polarised, light settings): 2.1 min on 4 vCPUs (Intel Xeon).", "r²SCAN+U single point with independent-particle optics (22 atoms, 6×6×6 k-mesh, 197 bands, k·p interpolation between the k-points, spin-polarised): 2.9 min on 4 vCPUs (Intel Xeon).", "r²SCAN+U single point with independent-particle optics (22 atoms, 6×6×6 k-mesh, 1 k-point for the optics, 45 empty bands, spin-polarised): 1.8 min on 4 vCPUs (Intel Xeon).", "Together these used 88 vCPU-minutes."]}}